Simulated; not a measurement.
{"formula": "CaMnIn5", "space_group": "P4/mmm", "property": "electric field gradients and quadrupole couplings", "method": {"name": "r²SCAN", "program": "dft", "known_error": "In our tests on 74 crystals, none a known magnet or with a U, 83 quadrupole couplings lay typically 10% from the measured ones, but small ones can be far off, and in four salts with nearly degenerate d orbitals Fe's Mössbauer splittings were mostly 1.6 to 3 times too large."}, "notes": ["The gradients are for atoms at rest. Vzz is the tensor's principal value of largest size. A coupling is the size of eQVzz/h, for the isotope's tabulated quadrupole moment Q (Stone, IAEA, INDC(NDS)-0833, 2021). A site's number counts its element's sites in the structure's order.", "Spin–orbit coupling is left out, which can move the gradients at and beside In. In our tests it moved some heavy elements' by next to nothing, and Bi's in Bi₂Se₃ by over half.", "The gradients are those of the magnetic state, whose order, uneven filling of the orbitals or slight distortion can give a site a gradient or an asymmetry that the structure's symmetry forbids. Where it makes a site's atoms differ, the largest is given. An NQR line leaves out the hyperfine field of that order, which would split it.", "The remaining notes are on the crystal's structure and ground state.", "r²SCAN can give a metal moments that are too large, or that the real one lacks, and can choose the wrong order."], "caution": "Some of these results are doubtful; see the notes after them.", "values": {"sites": {"Ca": {"Vzz_1e21_V_per_m2": -0.21, "asymmetry": 0.0, "isotope": "43Ca", "quadrupole_coupling_size_MHz": 0.212, "highest_NQR_line_MHz": 0.045}, "Mn": {"Vzz_1e21_V_per_m2": -1.03, "asymmetry": 0.0, "isotope": "55Mn", "quadrupole_coupling_size_MHz": 8.19, "highest_NQR_line_MHz": 2.46}, "In1": {"Vzz_1e21_V_per_m2": 6.23, "asymmetry": 0.0, "Vzz_axis": "along c", "isotope": "115In", "quadrupole_coupling_size_MHz": 116, "highest_NQR_line_MHz": 19.4}, "In2": {"Vzz_1e21_V_per_m2": 14.0, "asymmetry": 0.51, "Vzz_axis": "at right angles to c", "isotope": "115In", "quadrupole_coupling_size_MHz": 261, "highest_NQR_line_MHz": 42.6}}}, "structure": {"cell": {"a": 4.738, "c": 7.594}, "sites": [["Ca", "1a", 0, 0, 0], ["Mn", "1b", 0, 0, 0.5], ["In", "1c", 0.5, 0.5, 0], ["In", "4i", 0, 0.5, 0.2969]], "relaxed_in": "r²SCAN", "starting_structure": "a calculated one from the Alexandria database"}, "ground_state": {"method": "r²SCAN", "program": "dft", "energy_above_hull_meV_per_atom": 16, "magnetic_order": "ferromagnetic", "kind_of_order_is_decided_in_this_method": false}, "notes_on_the_results": {"notes": ["By Löwdin's projections, In1's p orbital along the axis of Vzz holds 0.60 electrons, and the two across it 0.72 each on average; In2's p orbital along the axis of Vzz holds 0.55 electrons, and the two across it 0.77 each on average. These counts move charge from anions to cations, so they compare only between sites with like neighbours, and to about 0.03 electron. In our tests such counts followed large changes of a gradient, but not always those of about 10%.", "At Ca and Mn, a coarser mesh of k-points may change the gradient by up to a quarter, or by 0.04 × 10²¹ V/m² where it is small.", "The remaining notes are on the crystal's structure and ground state.", "The magnetic order is undecided, since the lowest states are too close to rank with confidence."]}, "run_times": {"this_property": ["r²SCAN single point with electric field gradients, 2 runs (7 atoms, spin-polarised): 24 s (1,210 k-points) and 51 s (2,268 k-points) on 16 vCPUs (AMD EPYC).", "r²SCAN single point (7 atoms, 512 k-points, spin-polarised): 61 s on 4 vCPUs (AMD EPYC).", "Together these used 24 vCPU-minutes."]}}